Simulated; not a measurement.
{"formula": "Cr2P2O7", "space_group": "C2/m", "property": "relaxed structure and formation energy", "method": {"name": "r²SCAN+U (U = 1 eV on Cr)", "program": "dft", "known_error": "On oxides and halides with a U in our tests, it missed measured formation enthalpies by 0.03 eV per atom and volumes by 1% on average. Its competing phases and elements may have used any of our builds. Put on one zero, their energies agreed within 0.13 meV per atom in nine of ten, but about one magnetic run in fifty ended in another state."}, "notes": ["A learned potential took the relaxation's first steps, and DFT finished it. No distortion of lower symmetry was looked for, except any that an order of spins or orbitals brings, so the crystal may be unstable against one.", "The hull is built from a list of measured and predicted phases of these elements, in the same method. Most of those were relaxed by a learned potential and then loosely by DFT, which in a few left the potential's cell as it was.", "The energies of the metals with a U, and of O₂, F₂ and Cl₂, each have a shift that is fitted to measured formation enthalpies.", "A label such as O1 counts that element's sites, in the structure's order.", "The formation energy is relative to Cr's fitted energy, black P (measured enthalpies usually start from red P or else from white P, which lies higher) and O₂'s fitted energy.", "Its gap is called direct or indirect in the zone of the magnetic cell, which is twice as large as the crystal's primitive cell and folds its bands.", "In our tests on oxides, the gap in r²SCAN with a U missed measured ones by 0.5 eV on average, and was about as often too wide as too narrow.", "r²SCAN+U can choose the wrong magnetic order, or give one to a crystal that really has none."], "caution": "Some of these results are doubtful; see the notes after them.", "values": {"formation_energy_eV_per_atom": -2.327, "energy_above_hull_meV_per_atom": 45, "band_gap_eV": 2.25, "gap_is_direct": false, "least_direct_gap_eV": 2.36, "density_g_per_cm3": 3.58, "volume_Å3_per_atom": 11.74, "magnetic_order": "antiferromagnetic", "kind_of_order_is_decided_in_this_method": true, "net_moment_μB_per_formula_unit": 0.0, "dimensions_of_bonding": 3, "is_polar": false, "nearest_neighbours_Å": {"P–O": 1.51, "Cr–O": 2.01}, "neighbours": {"Cr": "6 O (2 at 2.01, 2 at 2.07 and 2 at 2.65 Å)", "P": "4 O (2 at 1.51, 1 at 1.54 and 1 at 1.58 Å)", "O1": "2 P at 1.58 Å (180° apart)", "O2": "1 P at 1.54 Å and 2 Cr at 2.07 Å", "O3": "1 P at 1.51 Å and 2 Cr at 2.01 and 2.65 Å"}, "shortest_distances_of_other_pairs_Å": {"Cr–Cr": 3.17}, "lowest_mixture_of_other_formulas": [{"formula": "CrPO4", "space_group": "Imma", "share_of_atoms": 0.873, "formation_energy_eV_per_atom": -2.47, "structure_is_from": "the Materials Project"}, {"formula": "Cr2O3", "space_group": "R-3c", "share_of_atoms": 0.091, "formation_energy_eV_per_atom": -2.375, "structure_is_from": "the Materials Project"}, {"formula": "P", "share_of_atoms": 0.036}], "energy_above_that_mixture_meV_per_atom": 45}, "measured": ["Measured on Cr2P2O7 (C2/c): volume 11.83 Å³/atom (140 K, diffraction)."], "structure": {"cell": {"a": 7.04, "b": 8.429, "c": 4.584, "beta": 108.35}, "sites": [["Cr", "4g", 0, 0.3118, 0], ["P", "4i", 0.1986, 0, 0.4097], ["O", "2c", 0, 0, 0.5], ["O", "4i", 0.3683, 0, 0.7189], ["O", "8j", 0.2022, 0.1497, 0.2299]], "relaxed_in": "r²SCAN+U (U = 1 eV on Cr)", "before_relaxation": {"source": "a calculated one from the Alexandria database", "space_group": "C2/m", "cell": {"a": 7.071, "b": 8.581, "c": 4.652, "beta": 108.04}, "sites": [["Cr", "4g", 0, 0.3107, 0], ["P", "4i", 0.2001, 0, 0.411], ["O", "2c", 0, 0, 0.5], ["O", "4i", 0.3688, 0, 0.7182], ["O", "8j", 0.2043, 0.1484, 0.2329]]}}, "notes_on_the_results": {"notes": ["Through its 6 O, Cr shares edges with 3 Cr, and corners with 6 P. Through its 4 O, P shares corners with 6 Cr and 1 P (P–O–P 180°).", "Another structure of this formula, a measured one (COD 2100551) in space group C2/c, lies 6 meV per atom below the crystal. That structure has a formation energy of −2.332 eV per atom and 11.9 Å³ per atom, and is listed with 66 atoms in its primitive cell. On its own mesh of k-points, that structure's gap is 2.1 eV in r²SCAN+U (a full calculation may find another magnetic order, and a gap that differs by about 1 eV).", "The relaxed crystal is itself among the listed phases, one built by analogy.", "Occupations of the d shells' natural orbitals, out of 1 for each spin, with U = 1 eV on Cr: Cr, majority 0.99 × 2, 0.98, 0.96, 0.20 and minority 0.15, 0.06, 0.05, 0.04, 0.03.", "The electrons with a U may settle in several states, and this is the lowest that a search found in this cell."]}, "run_times": {"relaxation_and_ground_state": ["The learned potential PET-OMat, first guess at the structure, which DFT may not use (11 atoms): 12 s on 4 vCPUs (AMD EPYC).", "r²SCAN+U single point, 14 runs (spin-polarised): from 9 s (22 atoms, 24 k-points, light settings) to 16 s (22 atoms, 40 k-points, light settings) on 4 vCPUs (AMD EPYC), summing to 2.9 min.", "r²SCAN+U single point, 8 runs (spin-polarised): from 5 s (22 atoms, 48 k-points, light settings) to 13 s (22 atoms, 144 k-points) on 16 vCPUs (AMD EPYC), summing to 70 s.", "r²SCAN+U search for the lowest filling of the orbitals, 2 runs (spin-polarised, light settings): 13 s (22 atoms, 12 k-points) and 16 s (11 atoms, 24 k-points) on 4 vCPUs (AMD EPYC).", "r²SCAN+U relaxation, 2 runs (spin-polarised): 9 s (11 atoms, 80 k-points, 7 steps) and 24 s (22 atoms, 144 k-points, 5 steps) on 16 vCPUs (AMD EPYC).", "r²SCAN+U single point with band energies, 3 runs (22 atoms, 144 k-points, spin-polarised): from 14 s (bands at 10 k-points) to 28 s (bands at 106 k-points) on 16 vCPUs (AMD EPYC), summing to 59 s.", "Together these used 57 vCPU-minutes."]}}